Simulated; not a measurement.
{"formula": "NiTi4S8", "space_group": "R-3m", "property": "magnetic ground state among collinear orders", "method": {"name": "r²SCAN", "program": "dft", "known_error": "On metals of V to Ni other than oxides and halides in our tests, it told rightly whether a magnet has a net moment or is an antiferromagnet in 82 of 96, made strong magnets' net moments 14% too large on average, and gave moments to 13 of 22 that have no magnetic order. Its competing phases and elements may have used any of our builds. Put on one zero, their energies agreed within 0.13 meV per atom in nine of ten, but about one magnetic run in fifty ended in another state."}, "notes": ["The moments are spins alone, and a site's is that within a sphere whose radius is about 0.4 of its atom's shortest bond.", "A label such as Ti1 counts that element's sites, in the structure's order.", "Moments that are too large can reverse the polarisation's sign, as they do in iron.", "In our tests r²SCAN made most magnetic metals' net moments too large, a few by over half. A weak moment can be several times too large, and even a large one may not be real.", "Without a U, r²SCAN can turn an insulating sulfide or selenide with moments into a metal, as r²SCAN did GaV₄S₈ in our tests, though most such metals had no gap in HSE06 either."], "caution": "Some of these results are doubtful; see the notes after them.", "values": {"magnetic_order": "ferrimagnetic", "kind_of_order_is_decided_in_this_method": false, "net_moment_μB_per_formula_unit": 0.32, "magnetisation_T": 0.016, "site_moments_μB": {"Ni": 1.29, "Ti1": -0.35, "Ti2": -0.21, "S2": 0.04}, "spin_polarisation_at_fermi_level_percent": -49, "list_of_orders": [{"order": "spins opposed in half of the Ni–Ti1 pairs at 4.93 Å and none of the Ni–Ni pairs at 6.82 Å (0.5 μB on Ti)", "energy_meV_per_magnetic_atom": -11.7}, {"order": "spins opposed in half of the Ni–Ti1 pairs at 4.93 Å and 2/3 of the Ni–Ni pairs at 6.82 Å (0.2 μB on Ti)", "energy_meV_per_magnetic_atom": -11.1}, {"order": "the ground state's order (spins opposed in all of the Ni–Ti1 pairs at 4.93 Å and none of the Ni–Ni pairs at 6.82 Å)", "energy_meV_per_magnetic_atom": -9.0}, {"order": "parallel spins (0.5 μB on Ti)", "energy_meV_per_magnetic_atom": 0}]}, "structure": {"cell": {"a": 6.831, "c": 17.797}, "sites": [["Ni", "3a", 0, 0, 0], ["Ti", "3b", 0, 0, 0.5], ["Ti", "9d", 0.5, 0, 0.5], ["S", "6c", 0, 0, 0.2456], ["S", "18h", 0.1642, 0.8358, 0.0854]], "relaxed_in": "r²SCAN", "starting_structure": "a calculated one from the Alexandria database"}, "ground_state": {"method": "r²SCAN", "program": "dft", "energy_above_hull_meV_per_atom": 67}, "notes_on_the_results": {"notes": ["By their coarse meshes of k-points, the list's energies can be several meV off.", "The polarisation is averaged over about 0.1 eV, and is negative since it favours the minority spin.", "The crystal lies 67 meV per atom above another structure of this formula, one from the Materials Project in space group C2/m.", "The magnetic order is undecided, since the lowest states are too close to rank with confidence. One of them has opposed spins and no net moment, and the values are for another. Spins are opposed in all of the Ni–Ti1 pairs at 4.93 Å and in none of the Ni–Ni pairs at 6.83 Å. The pairs that S bridges at over 140° are Ni–S–Ti at 4.93 Å (178°), all opposed.", "This is the lowest state found from nine collinear starts. The list's distances and energies, per magnetic atom, are from rougher runs with fewer k-points, on the structure relaxed from parallel spins. With the two compared states relaxed and with the full k-points, this state lies 8.5 meV per magnetic atom below parallel spins. The order that is lowest in the list ends 3.0 meV per magnetic atom above this one. The list leaves out further states, from −0.9 up. The atoms that count as magnetic here are all of the Ni and 1/4 of the Ti.", "It isn't a half-metal: the majority spin has a gap of 0.37 eV, but the Fermi level lies 0.25 eV above it."]}}